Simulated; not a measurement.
{"material": "amorphous Sn₆₈In₁₅Ge₁₂Si₅ oxide", "family": "amorphous oxide semiconductors", "design": {"base": "Sn", "second": "Si", "second_percent": 5, "third": "Ge", "third_percent": 12, "fourth": "In", "fourth_percent": 15}, "nominal_atomic_percent": {"Ge": 4.1, "In": 5.13, "O": 65.81, "Si": 1.71, "Sn": 23.25}, "method": "The learned potential PET-MAD-S 1.6 cooled 6 melts of about 100 atoms (starting temperature 3500 to 3700 K) at 76 to 81 K/ps, with its pressure corrected to DFT's, to 45% of their starting temperature, and then to 300 K in a few ps. r²SCAN+rVV10 then relaxed each glass's atoms and volume at 0 K. Springs kept the hot anions from pairing. So fast a quench leaves more disorder than a real glass has, and the composition may really crystallise or unmix. VASP then calculated the cells in r²SCAN+rVV10 at one k-point, without spin. A cell counts as relaxed if no force is over 0.15 eV/Å. A learned potential proposes how the ions follow a strain or a field, and directions in which it slides are pinned. That can leave one cell's modulus a fifth too high. The moduli are Voigt's averages, an upper bound. Neighbours are counted within 1.32 times the cation's usual distance to its three nearest anions, and their means are over the cations. The mean bond length averages each kind of bond's median. The formation energy is from the elements' crystals and molecules, whose runs had their own cutoff and k-meshes, with no correction. The electrons' responses are plain r²SCAN's. ε∞ is from our DFT code, by perturbation theory on a 3×3×3 mesh, with the cells as VASP had relaxed them. The ions' part of κ is VASP's, with Born charges from a finite field at one k-point. The spectrum is VASP's, of independent electrons on a 3×3×3 mesh, with the empty bands raised by HSE06's shift. Tauc's line is fitted where α is 30,000 to 200,000 per cm, and no gap is given where it ends well below the cells' lowest transitions. The index is at 633 nm, from our DFT code's ε∞, with that spectrum's dispersion.", "check_against_measurements": {"summary": "Against measurements on dense films and bulk glasses of oxides and oxynitrides, this method's mean error, and its root-mean-square error in a change, were: density 1% low and 5% (45 cases); Young's modulus 18% low and 21% (29 cases); index 1% high and 3% (34 cases); dielectric constant κ 3% low and 37% (76 cases); Tauc gap 13% low and 23% (31 cases, and 1 with no value). Over amorphous materials of all sorts, they were 1% high and 2% for 50 bond lengths, and 1% high and 13% for 53 coordination numbers. No formation energy or thermal conductivity was compared. Those cases had ε∞ from VASP's finite field at one k-point, so the index and κ with our DFT code's ε∞ haven't been compared with measurements.", "properties": {"density": {"bar": "met", "least_change_taken_as_resolved": "12%"}, "Young's modulus": {"bar": "missed, with an error in a change of 21% (23% among films), against a bar of 11% and 64% for predicting no change", "least_change_taken_as_resolved": "26%"}, "refractive index": {"bar": "missed, with an error in a change of 4.1% among films, against a bar of 3.5% and 19% for predicting no change", "least_change_taken_as_resolved": "7%"}, "dielectric constant κ": {"bar": "missed, with an error in a change of 37% (45% among films), against a bar of 15% and 90% for predicting no change", "least_change_taken_as_resolved": "57%"}, "mean bond length": {"bar": "missed, with an error in a change of 2.7% among films, against a bar of 2% and 22% for predicting no change", "least_change_taken_as_resolved": "4%"}, "mean coordination number": {"bar": "missed, with an error in a change of 13% (15% among films), against a bar of 10% and 69% for predicting no change", "least_change_taken_as_resolved": "17%"}}}, "density_g_per_cm3": {"mean": 6.148, "standard_error": 0.078, "cells": 6}, "youngs_modulus_gpa": {"mean": 107.91, "standard_error": 3.688, "cells": 6}, "refractive_index": {"mean": 2.077, "standard_error": 0.017, "cells": 4}, "static_dielectric_constant": {"mean": 14.273, "standard_error": 0.576, "cells": 4}, "tauc_gap_ev": {"mean": 2.507, "standard_error": 0.061, "cells": 4}, "mean_coordination": {"mean": 5.657, "standard_error": 0.038, "cells": 6}, "mean_bond_length_angstrom": {"mean": 2.041, "standard_error": 0.004, "cells": 6}, "formation_energy_ev_per_atom": {"mean": -1.792, "standard_error": 0.008, "cells": 6}, "reuss_lower_bound_on_youngs_modulus_gpa": 89.753, "neighbours": {"Ge": {"O": {"number": 4.583, "median_distance_angstrom": 1.802}}, "In": {"O": {"number": 6.0, "median_distance_angstrom": 2.167}}, "O": {"Ge": {"number": 0.28, "median_distance_angstrom": 1.802}, "In": {"number": 0.458, "median_distance_angstrom": 2.167}, "Si": {"number": 0.112, "median_distance_angstrom": 1.639}, "Sn": {"number": 2.087, "median_distance_angstrom": 2.067}}, "Si": {"O": {"number": 4.0, "median_distance_angstrom": 1.639}}, "Sn": {"O": {"number": 5.899, "median_distance_angstrom": 2.067}}}, "spectrum": {"note": "Near and below the gap it includes the defect states that so fast a quench leaves.", "photon_energy_ev": [1.5, 2.0, 2.5, 3.0, 3.5, 4.0, 4.5, 5.0, 5.5], "epsilon_2": [0.0, 0.013, 0.048, 0.18, 0.377, 0.754, 0.99, 1.255, 1.554]}, "notes_on_the_results": {"remarks": ["HSE06's highest filled and lowest empty levels at Γ, which may be a defect's, lie 2.47, 2.26, 1.99, 2.42 eV apart in the cells. It puts the six levels on each side of the gap 1.14 eV further apart, on average, than r²SCAN does.", "Tauc's line is fitted to the cells' mean r²SCAN spectrum of independent electrons, raised by that much, where α is 30,000 to 200,000 cm⁻¹. α first reaches 10,000 cm⁻¹ at 2.95 eV and 100,000 cm⁻¹ at 4.50 eV.", "The cells' own indices are 2.074, 2.055, 2.126, 2.053, and those cells' mean density is 6.213 g/cm³."]}, "run_times": ["r²SCAN response to a field in our DFT code, 4 runs (97 to 102 atoms): 29 to 42 s each on one H100."]}